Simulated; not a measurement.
{"formula": "C6H8Cl2N4", "space_group": "C2/c", "property": "spin–orbit splittings at the band edges", "method": {"name": "r²SCAN with spin–orbit coupling", "program": "dft", "known_error": "In our tests on 11 semiconductors with no atom heavier than tellurium, r²SCAN's split-off energies were typically 5% under the measured ones (in Carrier and Wei, arXiv:cond-mat/0403409), while its gaps are usually too narrow, and its spin splittings have had only one test against measurement (Sakano et al., arXiv:1205.3005)."}, "notes": ["The bands, and so the gap, were made self-consistent with spin–orbit coupling, with no atom moved.", "The crystal has an inversion, which with time reversal keeps every level twofold, so no band's spins are split.", "Coordinates of k are in the reciprocal axes of the conventional cell.", "The remaining notes are on the crystal's structure and ground state.", "In a crystal of molecules, the gap in r²SCAN+rVV10 was typically 35 to 45% narrower than by G₀W₀ in our tests."], "structure": {"cell": {"a": 12.875, "b": 10.919, "c": 6.598, "beta": 111.3}, "sites": [["C", "4e", 0, 0.0682, 0.25], ["C", "4e", 0, 0.2008, 0.25], ["C", "8f", 0.083, 0.2784, 0.2341], ["C", "8f", 0.0919, 0.0095, 0.7944], ["H", "8f", 0.0921, 0.4759, 0.2462], ["H", "8f", 0.099, 0.2077, 0.7917], ["H", "8f", 0.1623, 0.2579, 0.2199], ["H", "8f", 0.1794, 0.0104, 0.3357], ["N", "8f", 0.0493, 0.3932, 0.2382], ["N", "8f", 0.0554, 0.1248, 0.7777], ["Cl", "8f", 0.1747, 0.3676, 0.7942]], "relaxed_in": "r²SCAN+rVV10", "starting_structure": "a measured one from the Crystallography Open Database"}, "values": {"r²SCAN_gap_without_the_coupling_eV": 3.82, "r²SCAN_gap_with_the_coupling_eV": 3.82, "valence_top_at": "zone-boundary point k = (1, 0, 0)", "conduction_bottom_at": "zone-boundary point k = (1, 0, 0)", "valence_spin_splitting_meV": 0, "valence_spin_splitting_coefficient_α_eV_Å": 0, "conduction_spin_splitting_meV": 0, "conduction_spin_splitting_coefficient_α_eV_Å": 0}, "ground_state": {"method": "r²SCAN+rVV10", "program": "dft", "energy_above_hull_meV_per_atom": 251, "magnetic_order": "none"}, "notes_on_the_results": {"notes": ["Without the coupling, the conduction edge at the zone-boundary point k = (1, 0, 0) has three levels within 299 meV. With it, the second pair of levels there lies 185 meV higher than the first, and the third 300 meV higher. The closest fit to one threefold level has a split-off energy of 3.2 meV. That doesn't count as a value, since unrelated levels can fit so small an energy by chance.", "Without the coupling, the valence edge isn't a threefold level that lies clear of the other bands, so it gets no split-off energy.", "The remaining notes are on the crystal's structure and ground state.", "Its volume ends 5% smaller than in the measured structure from which it began. The calculation leaves out thermal and zero-point expansion.", "Another structure of this formula, a measured one (COD 2005472) in space group C2/m, made of separate Cl and C₆H₈N₄ groups whose atoms are bonded differently, lies 67 meV per atom below the crystal."]}, "run_times": {"this_property": ["r²SCAN single point, 2 runs (40 atoms): 9 s (96 k-points) and 13 s (30 k-points) on 16 vCPUs (Intel Xeon).", "r²SCAN single point with band energies, 2 runs (40 atoms, 30 k-points): 11 s (bands at 25 k-points) and 27 s (bands at 67 k-points) on 16 vCPUs (Intel Xeon).", "r²SCAN+SOC single point with band energies (40 atoms, 30 k-points, with a search for the band edges over many further k-points): 33 s on 16 vCPUs (Intel Xeon).", "Together these used 25 vCPU-minutes."]}}